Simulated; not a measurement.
{"formula": "Cs2LiBiBr6", "space_group": "Fm-3m", "property": "spin–orbit splittings at the band edges", "method": {"name": "r²SCAN with spin–orbit coupling", "program": "dft", "known_error": "In our tests on 11 semiconductors with no atom heavier than tellurium, r²SCAN's split-off energies were typically 5% under the measured ones (in Carrier and Wei, arXiv:cond-mat/0403409), while its gaps are usually too narrow, and its spin splittings have had only one test against measurement (Sakano et al., arXiv:1205.3005)."}, "notes": ["The bands, and so the gap, were made self-consistent with spin–orbit coupling, with no atom moved.", "The crystal has an inversion, which with time reversal keeps every level twofold, so no band's spins are split.", "The remaining notes are on the crystal's structure and ground state.", "Without spin–orbit coupling, the gap in r²SCAN+rVV10 of a compound of Pb, Bi or Po can be far wider than the real one, as it is in PbTe and Bi₂Te₃.", "With spin–orbit coupling a gap in r²SCAN+rVV10 is usually too narrow, so it needn't be nearer the real one than the gap without."], "values": {"r²SCAN_gap_without_the_coupling_eV": 3.33, "r²SCAN_gap_with_the_coupling_eV": 2.38, "valence_top_at": "X", "conduction_bottom_at": "Γ", "valence_spin_splitting_meV": 0, "valence_spin_splitting_coefficient_α_eV_Å": 0, "conduction_spin_splitting_meV": 0, "conduction_spin_splitting_coefficient_α_eV_Å": 0}, "structure": {"cell": {"a": 11.069}, "sites": [["Cs", "8c", 0.25, 0.25, 0.25], ["Li", "4a", 0, 0, 0], ["Bi", "4b", 0.5, 0.5, 0.5], ["Br", "24e", 0.2437, 0, 0]], "relaxed_in": "r²SCAN+rVV10", "starting_structure": "a calculated one from the Materials Project"}, "ground_state": {"method": "r²SCAN+rVV10", "program": "dft", "energy_above_hull_meV_per_atom": 1, "magnetic_order": "none"}, "notes_on_the_results": {"notes": ["Without the coupling, the conduction edge at L has three levels within 1.31 eV. With it, the second pair of levels there lies 1.75 eV higher than the first, and the third 2.41 eV higher. The closest fit to one threefold level has a split-off energy of 1.72 eV. That doesn't count as a value, since levels so far apart may be unrelated, and fit by chance.", "Without the coupling, the valence edge isn't a threefold level that lies clear of the other bands, so it gets no split-off energy."]}, "run_times": {"this_property": ["r²SCAN single point, 2 runs (10 atoms): 6 s (3×3×3 k-mesh) and 6 s (5×5×5 k-mesh) on 4 vCPUs (Intel Xeon).", "r²SCAN single point with band energies, 2 runs (10 atoms, 3×3×3 k-mesh): 9 s (bands at 13 k-points) and 10 s (bands at 22 k-points) on 4 vCPUs.", "r²SCAN+SOC single point with band energies (10 atoms, 3×3×3 k-mesh, with a search for the band edges over many further k-points): 6 s on 16 vCPUs (AMD EPYC).", "Together these used 3.7 vCPU-minutes."]}}